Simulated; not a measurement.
{"formula": "C28H32N2O4S4", "space_group": "P-1", "property": "relaxed structure and formation energy", "method": {"name": "r²SCAN+rVV10", "program": "dft", "known_error": "On molecular and organic crystals with hydrogen in our tests, none with a Hubbard U, it put 14 formation energies 0.1 eV per atom below their measured enthalpies, and made volumes 5% too small, on average. Its competing phases and elements may have used any of our builds. Put on one zero, their energies agreed within 0.13 meV per atom in nine of ten, but about one magnetic run in fifty ended in another state."}, "notes": ["The hull is built from a list of measured and predicted phases of these elements, in the same method. Most of those were relaxed by a learned potential and then loosely by DFT, which in a few left the potential's cell as it was.", "The formation energy leaves out zero-point energy, which matters with so much hydrogen.", "The cohesive energy is relative to free atoms, and not to free molecules.", "An organic compound can lie far above the hull and still keep, since its bonds change only over high barriers.", "The groups are judged by their atoms' distances, and leave out bonds to metals.", "A label such as C1 counts that element's sites, in the structure's order.", "The formation energy is relative to graphite, H₂ molecules, O₂ molecules, N₂ molecules and orthorhombic S₈.", "Our list of phases has no other structure of this formula, so none was compared.", "In a crystal of molecules, the gap in r²SCAN+rVV10 was typically 35 to 45% narrower than by G₀W₀ in our tests."], "structure": {"cell": {"a": 8.278, "b": 8.675, "c": 10.415, "alpha": 70.87, "beta": 67.74, "gamma": 76.7}, "sites": [["C", "2i", -0.0035, 0.0927, 0.2447], ["C", "2i", 0.0038, 0.0451, 0.1159], ["C", "2i", 0.0065, 0.1177, 0.871], ["C", "2i", 0.0122, 0.1622, 0.9855], ["C", "2i", 0.2785, 0.3913, 0.2425], ["C", "2i", 0.307, 0.1681, 0.1407], ["C", "2i", 0.3335, 0.5113, 0.2727], ["C", "2i", 0.3621, 0.951, 0.3916], ["C", "2i", 0.3613, 0.2447, 0.5975], ["C", "2i", 0.3933, 0.2891, 0.16], ["C", "2i", 0.3698, 0.5785, 0.8643], ["C", "2i", 0.4399, 0.7853, 0.4675], ["C", "2i", 0.4281, 0.6962, 0.8947], ["C", "2i", 0.5125, 0.524, 0.2185], ["H", "2i", 0.0107, 0.2104, 0.7706], ["H", "2i", 0.0212, 0.9826, 0.3274], ["H", "2i", 0.0222, 0.2894, 0.9725], ["H", "2i", 0.1354, 0.8469, 0.709], ["H", "2i", 0.2406, 0.5905, 0.3368], ["H", "2i", 0.2214, 0.9752, 0.4471], ["H", "2i", 0.2308, 0.5656, 0.9046], ["H", "2i", 0.2981, 0.1575, 0.5821], ["H", "2i", 0.3372, 0.1786, 0.0264], ["H", "2i", 0.3083, 0.3682, 0.5499], ["H", "2i", 0.3199, 0.2289, 0.7132], ["H", "2i", 0.3369, 0.7761, 0.9587], ["H", "2i", 0.3768, 0.687, 0.4681], ["H", "2i", 0.4042, 0.7823, 0.5809], ["H", "2i", 0.4278, 0.0497, 0.3867], ["H", "2i", 0.4373, 0.3868, 0.7587], ["O", "2i", 0.0039, 0.264, 0.4567], ["O", "2i", 0.0561, 0.5209, 0.7458], ["N", "2i", 0.1185, 0.2103, 0.2061], ["S", "2i", 0.0634, 0.3432, 0.3036], ["S", "2i", 0.3926, 0.955, 0.2081]], "relaxed_in": "r²SCAN+rVV10", "before_relaxation": {"source": "a measured one from the Crystallography Open Database", "space_group": "P-1", "cell": {"a": 8.575, "b": 8.853, "c": 10.618, "alpha": 72.08, "beta": 67.67, "gamma": 75.28}, "sites": [["C", "2i", 0.0025, 0.0812, 0.2449], ["C", "2i", 0.0062, 0.0381, 0.1154], ["C", "2i", 0.0123, 0.114, 0.8775], ["C", "2i", 0.0176, 0.1532, 0.9916], ["C", "2i", 0.2731, 0.3736, 0.2351], ["C", "2i", 0.3063, 0.1429, 0.1461], ["C", "2i", 0.3218, 0.4958, 0.2617], ["C", "2i", 0.3637, 0.9371, 0.3906], ["C", "2i", 0.3706, 0.262, 0.596], ["C", "2i", 0.3867, 0.2643, 0.1625], ["C", "2i", 0.3872, 0.6042, 0.8642], ["C", "2i", 0.4398, 0.7812, 0.4642], ["C", "2i", 0.4414, 0.7239, 0.8901], ["C", "2i", 0.4953, 0.5044, 0.2089], ["H", "2i", 0.0214, 0.1921, 0.7942], ["H", "2i", 0.028, 0.9833, 0.3113], ["H", "2i", 0.0289, 0.2573, 0.9852], ["H", "2i", 0.1116, 0.8673, 0.711], ["H", "2i", 0.2428, 0.5677, 0.3119], ["H", "2i", 0.2429, 0.9585, 0.4418], ["H", "2i", 0.2716, 0.5973, 0.8961], ["H", "2i", 0.3159, 0.1838, 0.5895], ["H", "2i", 0.3275, 0.1585, 0.0458], ["H", "2i", 0.334, 0.3663, 0.5447], ["H", "2i", 0.3402, 0.2632, 0.6926], ["H", "2i", 0.3632, 0.7947, 0.942], ["H", "2i", 0.3869, 0.6966, 0.4638], ["H", "2i", 0.4116, 0.7838, 0.5612], ["H", "2i", 0.4169, 0.0226, 0.3888], ["H", "2i", 0.4666, 0.4148, 0.7769], ["O", "2i", 0.0017, 0.2743, 0.4416], ["O", "2i", 0.0446, 0.5389, 0.7675], ["N", "2i", 0.1235, 0.1874, 0.2129], ["S", "2i", 0.0655, 0.3333, 0.2931], ["S", "2i", 0.3915, 0.937, 0.2121]]}}, "values": {"formation_energy_eV_per_atom": -0.131, "energy_above_hull_meV_per_atom": 188, "cohesive_energy_eV_per_atom": 4.76, "band_gap_eV": 3.63, "gap_is_direct": true, "least_direct_gap_eV": 3.63, "density_g_per_cm3": 1.51, "volume_Å3_per_atom": 9.27, "magnetic_order": "none", "covalent_groups_of_non_metals_per_formula_unit": {"C28H32N2O4S4": 1}, "dimensions_of_bonding": 0, "is_polar": false, "nearest_neighbours_Å": {"C–H": 1.08, "C–C": 1.39, "O–S": 1.44, "C–N": 1.46, "C–S": 1.75}, "neighbours": {"C1": "2 H at 1.10 Å (108° apart), 1 N at 1.46 Å and 1 C at 1.50 Å (N–C–C 112°)", "C2 and C10": "3 C at 1.39 to 1.50 Å", "C3, C4, C7, C11, C13 and C14": "1 H at 1.08 to 1.09 Å and 2 C at 1.39 to 1.40 Å (C–C–C 117 to 121°)", "C5": "2 C at 1.39 Å (123° apart) and 1 S at 1.75 Å", "C6": "1 H at 1.10 Å, 1 N at 1.46 Å, 1 C at 1.50 Å (N–C–C 106°) and 1 S at 1.83 Å", "C8": "2 H at 1.09 Å (109° apart), 1 C at 1.52 Å and 1 S at 1.82 Å (C–C–S 110°)", "C9": "3 H at 1.09 Å and 1 C at 1.52 Å", "C12": "2 H at 1.10 Å (105° apart) and 2 C at 1.52 Å (C–C–C 113°)", "H1, H2, H3, H4, H5, H6, H7, H8, H9, H10, H11, H12, H13, H14, H15 and H16": "1 C at 1.08 to 1.10 Å", "O1 and O2": "1 S at 1.44 to 1.45 Å", "N": "2 C at 1.46 Å (121° apart) and 1 S at 1.66 Å", "S1": "2 O at 1.44 and 1.45 Å (115° apart), 1 N at 1.66 Å and 1 C at 1.75 Å", "S2": "2 C at 1.82 and 1.83 Å (101° apart)"}, "lowest_mixture_of_other_formulas": [{"formula": "C", "share_of_atoms": 0.343}, {"formula": "CH4", "space_group": "I-43m", "share_of_atoms": 0.286, "formation_energy_eV_per_atom": -0.258, "structure_is_from": "the Materials Project"}, {"formula": "H2O", "space_group": "R-3", "share_of_atoms": 0.171, "formation_energy_eV_per_atom": -1.067, "structure_is_from": "the Materials Project"}, {"formula": "(NH4)2S5", "space_group": "P2_1/c", "share_of_atoms": 0.161, "formation_energy_eV_per_atom": -0.3, "structure_is_from": "the Materials Project"}, {"formula": "(NH4)2S", "space_group": "Fm-3m", "share_of_atoms": 0.039, "formation_energy_eV_per_atom": -0.377, "structure_is_from": "OQMD"}], "energy_above_that_mixture_meV_per_atom": 188}, "measured": ["Measured at 296 K: a = 8.575 Å, b = 8.853 Å, c = 10.618 Å, α = 72.08°, β = 67.67° and γ = 75.28° (Mao et al., The Journal of organic chemistry, 2020; COD 4038234). The relaxed volume is 7.4% smaller. In the measured cell, the relaxed fractional coordinates put the farthest atom 0.51 Å from its measured place."], "notes_on_the_results": {"notes": ["DFT reaches this structure both by itself and after a learned potential has taken the relaxation's first steps. No distortion of lower symmetry was looked for, except any that an order of spins or orbitals brings, so the crystal may be unstable against one.", "Its volume ends 7% smaller than in the measured structure from which it began. The calculation leaves out thermal and zero-point expansion.", "The strongest bonds, judged by their lengths, form separate C₂₈H₃₂O₄N₂S₄ groups, and the shortest contact between those is H–H at 2.11 Å. Between atoms other than H it is C–O at 3.28 Å.", "No moments survive from a start with parallel spins.", "The band gap is direct, at the zone-boundary point k = (0.5, 0, 0). Here k is in the reciprocal axes of the conventional cell."]}, "run_times": {"relaxation_and_ground_state": ["The learned potential PET-MAD, first guess at the structure, which DFT may not use (70 atoms): 31 s on 4 vCPUs (Intel Xeon).", "r²SCAN+rVV10 single point, 2 runs (70 atoms, 18 k-points, spin-polarised): 14 to 22 s each on 16 vCPUs.", "r²SCAN+rVV10 relaxation, 3 runs (70 atoms): from 25 s (12 k-points, 11 steps) to 38 s (18 k-points, 14 steps) on 16 vCPUs (AMD EPYC), summing to 89 s.", "r²SCAN+rVV10 single point with band energies, 2 runs (70 atoms, 18 k-points): 32 s (bands at 78 k-points) and 49 s (bands at 46 k-points) on 16 vCPUs.", "Together these used 57 vCPU-minutes."]}}